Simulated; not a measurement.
{"material": "amorphous Dy₂Ti₂O₇ on Ge₇Sn", "family": "amorphous insulators on silicon, germanium and other cubic channels", "design": {"channel": "Ge7Sn", "host": "Dy", "guest": "Ti", "share": 0.5, "nitrogen": 0}, "what": "one periodic stack of amorphous Dy₂Ti₂O₇ and Ge₇Sn(001), with two interfaces", "formula": "Dy24Sn12Ti24Ge76O100", "method": "A stack is periodic, with two abrupt interfaces on Ge₇Sn(001), and has no native oxide, interlayer, hydrogen or fixed charge. The insulator has just enough extra anions to take the electrons of the faces' cut bonds. The channel is an unstrained, ordered cell of eight atoms, and not a random alloy. The insulator was melted and quenched between the faces by the learned potential PET-MAD, with every mass set to 25 u, under restraints that keep the channel whole, its back bonds free of anions, the anions apart and the film unpolarised. Then r²SCAN relaxed it for up to about eight steps at one k-point, with the channel's inner planes held, and lined up the two sides by the potentials at their atoms. The insulator's edges are medians over 6 cells of the glass alone, which PET-MAD quenched and r²SCAN relaxed. They are from PBE0 with 1/ε∞ of exact exchange, in one snapshot of PET-MAD's zero-point and 300 K vibrations. The channel's edges are HSE06's at r²SCAN's lattice, with the valence edge raised as spin–orbit coupling raises r²SCAN's. The code is our DFT code, but for the channel's lattice and spin–orbit shift and the glass's ε∞, which are VASP's.", "check_against_measurements": {"summary": "This method failed its check, against internal photoemission from one group on 12 channels and photoemission from seven groups on silicon. Between channels, a change in the insulator's conduction edge over the channel's valence edge was 0.68 eV off (root mean square), where 0.5 was allowed and predicting no change gives 0.70. A change of insulator was 0.69 eV off for electrons, against 0.64, and 0.87 for holes, against 0.92. Without silica, both were about twice as far off as predicting no change. Against internal photoemission, the conduction edges of insulators other than silica lay 0.5 eV too low on silicon, on average, and 0.5 eV too high on germanium. Barriers for holes were 0.7 eV too high on average, and Al₂O₃'s and HfO₂'s on silicon 0.9 to 2.3 eV too high. Nine of the alloy channels weren't compared, SiGe among them. The channel's gap, which the barrier for electrons subtracts, is unchecked, as are the density, the permittivity and the bonds.", "properties": {}}, "known_limit": "Where our DFT code holds a lanthanide's 4f shell in the core, it uses pslibrary's PAW files with an added f projector. That projector was set by agreement with VASP, so a repeat in VASP isn't wholly independent.", "caveats": ["The potential feels no long-range field, and it sets where the ions near the interface end up, and so the interface's dipole. Melting eight pairs again in r²SCAN moved their mean barriers by up to 0.7 eV, and the standard errors leave that out.", "A stack has a gap if r²SCAN gives it over 0.3 eV at its one k-point. The others are averaged in, and the mean is unsound if they are the majority.", "The learned potential treated Dy as Y. DFT has Dy with its 4f shell in the core, so the edges leave out any 4f levels.", "By our own rule, a cell is partly crystallised if its cations' strongest Bragg peak is over half a perfect crystal's. Glassy ones have 0.15 to 0.4 of it, and some lie between.", "The hybrid's gaps of these glasses can miss those of real films by about 2 eV either way. Silica's is 9.9 eV against a measured 8.9 (Afanas'ev and Stesmans, 2000)."], "caution": "Some of these results are doubtful; see the notes after them.", "this_stack": {"electron_barrier_ev": 2.266, "hole_barrier_ev": 2.833, "r2scan_gap_at_one_k_point_ev": 0.528}, "mean_of_all_stacks": {"electron_barrier_ev": 2.353, "hole_barrier_ev": 2.746, "percent_with_a_gap": 90.0}, "partly_crystallised": false, "strongest_bragg_peak_of_the_cations": 0.181, "mean_atom_of_the_channel_faces": {"bonds_to_insulator_anions": 2.0, "bonds_to_insulator_cations": 0.0, "bonds_along_the_face": 0.0, "share_with_under_four_bonds": 0.0}, "largest_force_left_ev_angstrom": 0.171, "quench_ps": 14.4, "structure_from_learned_potential": {"lattice_angstrom": [[11.592, 0.0, 0.0], [0.0, 11.592, 0.0], [0.0, 0.0, 32.523]], "sites_fractional": [["Ge", 0.0345, 0.0372, 0.4589], ["Ge", 0.2361, 0.2455, 0.4499], ["Ge", 0.0314, 0.5019, 0.443], ["Ge", 0.2194, 0.7262, 0.4579], ["Ge", 0.5296, 0.9986, 0.446], ["Ge", 0.7009, 0.2371, 0.4582], ["Ge", 0.5449, 0.5357, 0.4433], ["Ge", 0.7364, 0.7418, 0.4435], ["Ge", 0.1343, 0.3709, 0.398], ["Sn", 0.3793, 0.1227, 0.4056], ["Ge", 0.1205, 0.8775, 0.4104], ["Sn", 0.3734, 0.6363, 0.4059], ["Ge", 0.63, 0.3785, 0.4023], ["Sn", 0.8752, 0.1404, 0.412], ["Ge", 0.6295, 0.8718, 0.3978], ["Sn", 0.8829, 0.6226, 0.4019], ["Ge", 0.0018, 0.2528, 0.3573], ["Ge", 0.245, 0.9938, 0.3602], ["Ge", 0.0074, 0.7599, 0.3582], ["Ge", 0.2546, 0.4999, 0.3567], ["Ge", 0.5033, 0.2553, 0.3578], ["Ge", 0.7563, 0.0033, 0.359], ["Ge", 0.5021, 0.7543, 0.3557], ["Ge", 0.7516, 0.4953, 0.3563], ["Ge", 0.125, 0.125, 0.3133], ["Ge", 0.375, 0.375, 0.3133], ["Ge", 0.125, 0.625, 0.3133], ["Ge", 0.375, 0.875, 0.3133], ["Ge", 0.625, 0.125, 0.3133], ["Ge", 0.875, 0.375, 0.3133], ["Ge", 0.625, 0.625, 0.3133], ["Ge", 0.875, 0.875, 0.3133], ["Ge", 0.0041, 0.9959, 0.2703], ["Ge", 0.2459, 0.2541, 0.2703], ["Ge", 0.0041, 0.4959, 0.2703], ["Ge", 0.2459, 0.7541, 0.2703], ["Ge", 0.5041, 0.9959, 0.2703], ["Ge", 0.7459, 0.2541, 0.2703], ["Ge", 0.5041, 0.4959, 0.2703], ["Ge", 0.7459, 0.7541, 0.2703], ["Ge", 0.125, 0.375, 0.2242], ["Sn", 0.375, 0.125, 0.2242], ["Ge", 0.125, 0.875, 0.2242], ["Sn", 0.375, 0.625, 0.2242], ["Ge", 0.625, 0.375, 0.2242], ["Sn", 0.875, 0.125, 0.2242], ["Ge", 0.625, 0.875, 0.2242], ["Sn", 0.875, 0.625, 0.2242], ["Ge", 0.0041, 0.2541, 0.1782], ["Ge", 0.2459, 0.9959, 0.1782], ["Ge", 0.0041, 0.7541, 0.1782], ["Ge", 0.2459, 0.4959, 0.1782], ["Ge", 0.5041, 0.2541, 0.1782], ["Ge", 0.7459, 0.9959, 0.1782], ["Ge", 0.5041, 0.7541, 0.1782], ["Ge", 0.7459, 0.4959, 0.1782], ["Ge", 0.125, 0.125, 0.1351], ["Ge", 0.375, 0.375, 0.1351], ["Ge", 0.125, 0.625, 0.1351], ["Ge", 0.375, 0.875, 0.1351], ["Ge", 0.625, 0.125, 0.1351], ["Ge", 0.875, 0.375, 0.1351], ["Ge", 0.625, 0.625, 0.1351], ["Ge", 0.875, 0.875, 0.1351], ["Ge", 0.9955, 0.004, 0.0936], ["Ge", 0.257, 0.2467, 0.0917], ["Ge", 0.0134, 0.486, 0.0901], ["Ge", 0.2488, 0.7515, 0.0908], ["Ge", 0.5088, 0.9939, 0.0899], ["Ge", 0.7394, 0.2607, 0.0896], ["Ge", 0.4951, 0.5048, 0.0904], ["Ge", 0.7523, 0.7472, 0.0923], ["Ge", 0.1388, 0.3606, 0.0444], ["Sn", 0.3894, 0.1284, 0.0415], ["Ge", 0.1251, 0.8848, 0.053], ["Sn", 0.366, 0.6239, 0.0383], ["Ge", 0.6148, 0.3856, 0.0442], ["Sn", 0.8683, 0.1291, 0.0441], ["Ge", 0.6315, 0.8671, 0.0465], ["Sn", 0.8839, 0.6181, 0.0459], ["Ge", 0.0345, 0.2176, 0.0003], ["Ge", 0.2319, 0.0082, 0.0054], ["Ge", 0.992, 0.7838, 0.0081], ["Ge", 0.2523, 0.4715, 0.991], ["Ge", 0.4853, 0.2853, 0.9931], ["Ge", 0.7662, 0.9698, 0.9991], ["Ge", 0.5298, 0.7374, 0.9981], ["Ge", 0.7312, 0.516, 0.9995], ["O", 0.2732, 0.3306, 0.4939], ["O", 0.5062, 0.3212, 0.8622], ["O", 0.7733, 0.8967, 0.8485], ["Dy", 0.681, 0.6147, 0.9097], ["Ti", 0.0043, 0.4174, 0.6989], ["O", 0.9717, 0.2857, 0.9593], ["O", 0.8478, 0.3779, 0.671], ["O", 0.665, 0.7796, 0.5525], ["O", 0.0705, 0.2552, 0.5517], ["O", 0.9727, 0.911, 0.6602], ["Dy", 0.4587, 0.1947, 0.8017], ["O", 0.9611, 0.5613, 0.907], ["Ti", 0.8567, 0.6055, 0.758], ["O", 0.6025, 0.691, 0.6705], ["Ti", 0.6165, 0.2586, 0.5659], ["O", 0.566, 0.3384, 0.7852], ["Dy", 0.1471, 0.5218, 0.8816], ["O", 0.109, 0.3099, 0.6692], ["O", 0.5497, 0.2772, 0.9444], ["O", 0.371, 0.3784, 0.9707], ["O", 0.5426, 0.8508, 0.6184], ["O", 0.4677, 0.3142, 0.558], ["O", 0.3069, 0.8893, 0.8882], ["O", 0.9356, 0.9468, 0.7889], ["O", 0.8899, 0.8839, 0.9874], ["Ti", 0.955, 0.6077, 0.5928], ["O", 0.8114, 0.8155, 0.4827], ["O", 0.4594, 0.7948, 0.7201], ["Ti", 0.3954, 0.4071, 0.5217], ["O", 0.4257, 0.831, 0.8135], ["O", 0.1631, 0.1857, 0.8987], ["O", 0.047, 0.3724, 0.8594], ["O", 0.0192, 0.056, 0.721], ["O", 0.6419, 0.3537, 0.6166], ["O", 0.3228, 0.4476, 0.8811], ["Ti", 0.4317, 0.9224, 0.9224], ["O", 0.1413, 0.5933, 0.469], ["Dy", 0.374, 0.4599, 0.8133], ["O", 0.7837, 0.286, 0.5705], ["O", 0.1614, 0.1253, 0.475], ["O", 0.7973, 0.2962, 0.801], ["O", 0.1781, 0.5112, 0.9483], ["O", 0.1324, 0.8017, 0.7854], ["O", 0.0558, 0.5562, 0.6954], ["O", 0.8237, 0.7558, 0.9113], ["O", 0.2021, 0.1622, 0.6066], ["Ti", 0.6185, 0.8592, 0.8387], ["O", 0.4089, 0.2697, 0.6538], ["Dy", 0.2538, 0.7806, 0.836], ["O", 0.52, 0.9557, 0.4963], ["O", 0.4813, 0.0203, 0.6793], ["O", 0.5039, 0.7989, 0.9497], ["Ti", 0.105, 0.3043, 0.6063], ["Dy", 0.9005, 0.3767, 0.9111], ["O", 0.6129, 0.7087, 0.8539], ["Dy", 0.1568, 0.0618, 0.5507], ["O", 0.5509, 0.9481, 0.8783], ["O", 0.3216, 0.5046, 0.7457], ["O", 0.6342, 0.1521, 0.8347], ["Ti", 0.6484, 0.5994, 0.8094], ["Dy", 0.8307, 0.0955, 0.8143], ["O", 0.3562, 0.2224, 0.738], ["Dy", 0.1588, 0.0017, 0.9091], ["O", 0.7408, 0.2947, 0.8871], ["Dy", 0.8992, 0.1422, 0.5604], ["Dy", 0.6278, 0.1283, 0.9054], ["O", 0.2869, 0.2697, 0.8204], ["O", 0.5032, 0.4569, 0.4868], ["O", 0.5002, 0.5909, 0.7905], ["Ti", 0.7982, 0.8457, 0.5381], ["O", 0.3132, 0.9784, 0.7573], ["Dy", 0.9821, 0.3649, 0.7961], ["Ti", 0.8351, 0.9369, 0.9018], ["O", 0.989, 0.4415, 0.6015], ["O", 0.0448, 0.7015, 0.6247], ["O", 0.652, 0.2341, 0.5094], ["O", 0.645, 0.6408, 0.9816], ["O", 0.107, 0.3917, 0.7453], ["Dy", 0.1213, 0.4532, 0.531], ["O", 0.8861, 0.4417, 0.7422], ["Ti", 0.4478, 0.3955, 0.9096], ["Dy", 0.711, 0.3614, 0.7383], ["O", 0.7613, 0.9925, 0.5507], ["O", 0.1464, 0.8687, 0.5751], ["O", 0.6418, 0.6372, 0.4661], ["Ti", 0.6689, 0.3191, 0.8386], ["Ti", 0.9788, 0.7165, 0.9141], ["O", 0.6199, 0.8784, 0.7825], ["O", 0.2541, 0.0679, 0.6773], ["Dy", 0.2789, 0.368, 0.6989], ["O", 0.5642, 0.1261, 0.5899], ["O", 0.7623, 0.0795, 0.7468], ["Ti", 0.0083, 0.8506, 0.6107], ["O", 0.3484, 0.526, 0.6627], ["Dy", 0.5663, 0.9528, 0.5592], ["O", 0.9039, 0.7401, 0.7379], ["Dy", 0.0633, 0.0954, 0.6588], ["Ti", 0.8395, 0.3795, 0.6156], ["Ti", 0.1585, 0.2012, 0.8455], ["O", 0.7289, 0.9926, 0.9465], ["O", 0.4687, 0.06, 0.9392], ["O", 0.6383, 0.2133, 0.6939], ["O", 0.7955, 0.6757, 0.8057], ["O", 0.9886, 0.9072, 0.9005], ["Ti", 0.635, 0.0661, 0.7164], ["O", 0.2134, 0.4171, 0.5991], ["O", 0.5155, 0.057, 0.7557], ["Dy", 0.4855, 0.5922, 0.7192], ["O", 0.5648, 0.4308, 0.6974], ["Dy", 0.6325, 0.6499, 0.6042], ["O", 0.2391, 0.5914, 0.8214], ["O", 0.9955, 0.0176, 0.511], ["O", 0.2774, 0.9354, 0.9614], ["O", 0.2682, 0.7807, 0.5058], ["Dy", 0.3792, 0.1018, 0.623], ["O", 0.4888, 0.5416, 0.5947], ["O", 0.3537, 0.9657, 0.5693], ["O", 0.023, 0.179, 0.8082], ["O", 0.1796, 0.0395, 0.8392], ["O", 0.9986, 0.4084, 0.4828], ["O", 0.1212, 0.0975, 0.9805], ["O", 0.832, 0.0822, 0.8832], ["O", 0.8883, 0.7828, 0.5801], ["Dy", 0.1509, 0.599, 0.7561], ["O", 0.6961, 0.5542, 0.7535], ["O", 0.6362, 0.1095, 0.4383], ["O", 0.9507, 0.2282, 0.6204], ["O", 0.5224, 0.5219, 0.9164], ["O", 0.0572, 0.7381, 0.9622], ["O", 0.3079, 0.5196, 0.541], ["Dy", 0.8789, 0.9257, 0.7208], ["O", 0.3148, 0.7034, 0.5969], ["O", 0.7699, 0.4765, 0.9493], ["Dy", 0.1144, 0.0073, 0.7758], ["Ti", 0.3626, 0.0776, 0.7169], ["O", 0.6869, 0.4908, 0.8468], ["Ti", 0.2841, 0.8164, 0.5614], ["O", 0.6895, 0.9282, 0.6911], ["O", 0.0201, 0.6052, 0.5453], ["Ti", 0.56, 0.843, 0.6724], ["Ti", 0.4648, 0.8897, 0.7661], ["O", 0.7976, 0.5469, 0.6031], ["O", 0.9914, 0.5788, 0.792], ["Ti", 0.3394, 0.5456, 0.607], ["Dy", 0.9554, 0.7783, 0.8159], ["O", 0.0842, 0.7203, 0.8697], ["Ti", 0.5558, 0.3178, 0.6606], ["O", 0.0115, 0.0209, 0.5936]]}, "structure_after_r2scan": {"lattice_angstrom": [[11.592, 0.0, 0.0], [0.0, 11.592, 0.0], [0.0, 0.0, 32.523]], "sites_fractional": [["Ge", 0.0238, 0.0438, 0.4579], ["Ge", 0.2267, 0.2466, 0.4476], ["Ge", 0.0225, 0.5006, 0.4403], ["Ge", 0.208, 0.7243, 0.4564], ["Ge", 0.5254, 0.0018, 0.4456], ["Ge", 0.6896, 0.2378, 0.4575], ["Ge", 0.5353, 0.5373, 0.4418], ["Ge", 0.7278, 0.7424, 0.4428], ["Ge", 0.1289, 0.3739, 0.396], ["Sn", 0.3757, 0.1252, 0.4061], ["Ge", 0.1122, 0.8783, 0.4113], ["Sn", 0.3663, 0.6403, 0.4055], ["Ge", 0.6204, 0.3788, 0.4025], ["Sn", 0.8689, 0.1482, 0.4119], ["Ge", 0.6233, 0.874, 0.3977], ["Sn", 0.8757, 0.6261, 0.4017], ["Ge", 0.9997, 0.2524, 0.3559], ["Ge", 0.2428, 0.9931, 0.3601], ["Ge", 0.0053, 0.759, 0.3575], ["Ge", 0.2543, 0.4996, 0.3557], ["Ge", 0.5006, 0.2538, 0.3569], ["Ge", 0.7548, 0.0036, 0.3589], ["Ge", 0.5004, 0.7536, 0.3549], ["Ge", 0.7485, 0.4923, 0.3564], ["Ge", 0.125, 0.125, 0.3133], ["Ge", 0.375, 0.375, 0.3133], ["Ge", 0.125, 0.625, 0.3133], ["Ge", 0.375, 0.875, 0.3133], ["Ge", 0.625, 0.125, 0.3133], ["Ge", 0.875, 0.375, 0.3133], ["Ge", 0.625, 0.625, 0.3133], ["Ge", 0.875, 0.875, 0.3133], ["Ge", 0.0041, 0.9959, 0.2703], ["Ge", 0.2459, 0.2541, 0.2703], ["Ge", 0.0041, 0.4959, 0.2703], ["Ge", 0.2459, 0.7541, 0.2703], ["Ge", 0.5041, 0.9959, 0.2703], ["Ge", 0.7459, 0.2541, 0.2703], ["Ge", 0.5041, 0.4959, 0.2703], ["Ge", 0.7459, 0.7541, 0.2703], ["Ge", 0.125, 0.375, 0.2242], ["Sn", 0.375, 0.125, 0.2242], ["Ge", 0.125, 0.875, 0.2242], ["Sn", 0.375, 0.625, 0.2242], ["Ge", 0.625, 0.375, 0.2242], ["Sn", 0.875, 0.125, 0.2242], ["Ge", 0.625, 0.875, 0.2242], ["Sn", 0.875, 0.625, 0.2242], ["Ge", 0.0041, 0.2541, 0.1782], ["Ge", 0.2459, 0.9959, 0.1782], ["Ge", 0.0041, 0.7541, 0.1782], ["Ge", 0.2459, 0.4959, 0.1782], ["Ge", 0.5041, 0.2541, 0.1782], ["Ge", 0.7459, 0.9959, 0.1782], ["Ge", 0.5041, 0.7541, 0.1782], ["Ge", 0.7459, 0.4959, 0.1782], ["Ge", 0.125, 0.125, 0.1351], ["Ge", 0.375, 0.375, 0.1351], ["Ge", 0.125, 0.625, 0.1351], ["Ge", 0.375, 0.875, 0.1351], ["Ge", 0.625, 0.125, 0.1351], ["Ge", 0.875, 0.375, 0.1351], ["Ge", 0.625, 0.625, 0.1351], ["Ge", 0.875, 0.875, 0.1351], ["Ge", 0.9944, 0.0035, 0.0938], ["Ge", 0.2551, 0.2478, 0.0918], ["Ge", 0.0107, 0.4869, 0.09], ["Ge", 0.247, 0.7516, 0.0909], ["Ge", 0.5076, 0.9938, 0.0905], ["Ge", 0.7398, 0.2602, 0.0901], ["Ge", 0.4938, 0.5057, 0.0906], ["Ge", 0.7513, 0.7469, 0.0922], ["Ge", 0.134, 0.3589, 0.0444], ["Sn", 0.3842, 0.1247, 0.0417], ["Ge", 0.121, 0.8826, 0.0525], ["Sn", 0.3627, 0.6227, 0.0374], ["Ge", 0.613, 0.3856, 0.045], ["Sn", 0.8651, 0.1263, 0.0438], ["Ge", 0.6279, 0.8652, 0.0469], ["Sn", 0.8797, 0.6168, 0.0444], ["Ge", 0.03, 0.2154, 0.0006], ["Ge", 0.2266, 0.0054, 0.0049], ["Ge", 0.9868, 0.7828, 0.0076], ["Ge", 0.2499, 0.466, 0.9919], ["Ge", 0.4837, 0.2828, 0.9957], ["Ge", 0.7605, 0.9675, 1.0], ["Ge", 0.5251, 0.7382, 0.9981], ["Ge", 0.7238, 0.5164, 0.9987], ["O", 0.2628, 0.3309, 0.4922], ["O", 0.499, 0.2873, 0.8679], ["O", 0.7702, 0.8848, 0.8483], ["Dy", 0.6653, 0.6054, 0.9087], ["Ti", 0.9815, 0.4205, 0.6954], ["O", 0.9656, 0.2797, 0.959], ["O", 0.8099, 0.3615, 0.6753], ["O", 0.6427, 0.7799, 0.5516], ["O", 0.0457, 0.2682, 0.5531], ["O", 0.9463, 0.9133, 0.6581], ["Dy", 0.4428, 0.1866, 0.8034], ["O", 0.9562, 0.5494, 0.9094], ["Ti", 0.837, 0.6016, 0.7578], ["O", 0.5835, 0.6909, 0.6697], ["Ti", 0.5996, 0.2597, 0.5654], ["O", 0.5418, 0.3344, 0.7878], ["Dy", 0.1379, 0.5099, 0.8822], ["O", 0.092, 0.3038, 0.67], ["O", 0.5491, 0.2672, 0.9479], ["O", 0.366, 0.3693, 0.9721], ["O", 0.5217, 0.8517, 0.6173], ["O", 0.4538, 0.3221, 0.558], ["O", 0.2922, 0.8872, 0.886], ["O", 0.9163, 0.9448, 0.7877], ["O", 0.8819, 0.88, 0.9867], ["Ti", 0.9359, 0.5981, 0.5994], ["O", 0.799, 0.8135, 0.4838], ["O", 0.4369, 0.7931, 0.7175], ["Ti", 0.3841, 0.4094, 0.5199], ["O", 0.3831, 0.8024, 0.8056], ["O", 0.1499, 0.1866, 0.8984], ["O", 0.0356, 0.3654, 0.8579], ["O", 0.0015, 0.0514, 0.7203], ["O", 0.6223, 0.3485, 0.618], ["O", 0.3177, 0.4367, 0.879], ["Ti", 0.4148, 0.9193, 0.9207], ["O", 0.1285, 0.593, 0.4688], ["Dy", 0.3527, 0.4559, 0.8098], ["O", 0.7653, 0.286, 0.5714], ["O", 0.1522, 0.1282, 0.4737], ["O", 0.7804, 0.2947, 0.7988], ["O", 0.1792, 0.5043, 0.948], ["O", 0.1088, 0.7974, 0.7854], ["O", 0.024, 0.563, 0.6972], ["O", 0.8122, 0.7472, 0.9107], ["O", 0.1844, 0.1694, 0.6053], ["Ti", 0.6169, 0.8519, 0.8396], ["O", 0.3873, 0.2684, 0.6535], ["Dy", 0.2247, 0.7732, 0.8371], ["O", 0.5015, 0.9545, 0.4951], ["O", 0.4604, 0.0194, 0.6786], ["O", 0.4931, 0.8017, 0.9506], ["Ti", 0.0849, 0.31, 0.6076], ["Dy", 0.89, 0.3686, 0.9114], ["O", 0.5935, 0.701, 0.8538], ["Dy", 0.141, 0.0644, 0.5502], ["O", 0.5402, 0.9388, 0.8767], ["O", 0.297, 0.505, 0.7447], ["O", 0.6256, 0.1446, 0.8316], ["Ti", 0.6255, 0.5935, 0.8085], ["Dy", 0.816, 0.0949, 0.8134], ["O", 0.3387, 0.2197, 0.7378], ["Dy", 0.1477, 0.0038, 0.9093], ["O", 0.7337, 0.2899, 0.8847], ["Dy", 0.8807, 0.1411, 0.5602], ["Dy", 0.6112, 0.1273, 0.9031], ["O", 0.27, 0.2662, 0.8196], ["O", 0.4931, 0.4595, 0.4857], ["O", 0.4806, 0.5829, 0.7873], ["Ti", 0.7772, 0.8428, 0.5386], ["O", 0.2903, 0.9754, 0.7563], ["Dy", 0.966, 0.3634, 0.7942], ["Ti", 0.8245, 0.9333, 0.9036], ["O", 0.9663, 0.4437, 0.622], ["O", 0.0292, 0.7066, 0.6251], ["O", 0.6381, 0.2393, 0.5088], ["O", 0.6359, 0.6384, 0.9798], ["O", 0.0869, 0.3947, 0.7421], ["Dy", 0.1117, 0.4482, 0.5276], ["O", 0.868, 0.4402, 0.7407], ["Ti", 0.4354, 0.3807, 0.9105], ["Dy", 0.6933, 0.3588, 0.7373], ["O", 0.7425, 0.9911, 0.5512], ["O", 0.1185, 0.8651, 0.5683], ["O", 0.6333, 0.6368, 0.4646], ["Ti", 0.654, 0.3122, 0.8376], ["Ti", 0.9647, 0.7051, 0.9149], ["O", 0.5917, 0.8675, 0.7849], ["O", 0.2342, 0.0672, 0.6761], ["Dy", 0.2582, 0.3638, 0.6994], ["O", 0.5414, 0.1268, 0.5879], ["O", 0.7417, 0.073, 0.747], ["Ti", 0.987, 0.8505, 0.6091], ["O", 0.3274, 0.5237, 0.6622], ["Dy", 0.5465, 0.9535, 0.558], ["O", 0.8809, 0.7409, 0.74], ["Dy", 0.044, 0.0962, 0.6582], ["Ti", 0.815, 0.3695, 0.6202], ["Ti", 0.1404, 0.2007, 0.8449], ["O", 0.7174, 0.9916, 0.9481], ["O", 0.4439, 0.0626, 0.9315], ["O", 0.6139, 0.2099, 0.6955], ["O", 0.7741, 0.6674, 0.8063], ["O", 0.9768, 0.9125, 0.9031], ["Ti", 0.6128, 0.0618, 0.7172], ["O", 0.1863, 0.4255, 0.5983], ["O", 0.4945, 0.0505, 0.7562], ["Dy", 0.4591, 0.5911, 0.7163], ["O", 0.5399, 0.4274, 0.6986], ["Dy", 0.6179, 0.6528, 0.6043], ["O", 0.2159, 0.583, 0.8219], ["O", 0.9809, 0.0317, 0.51], ["O", 0.2677, 0.9319, 0.9604], ["O", 0.258, 0.7773, 0.5044], ["Dy", 0.3583, 0.1002, 0.6228], ["O", 0.4699, 0.5508, 0.5954], ["O", 0.3265, 0.9674, 0.5687], ["O", 0.0052, 0.1767, 0.8068], ["O", 0.1595, 0.0383, 0.8395], ["O", 0.9899, 0.4049, 0.4792], ["O", 0.1169, 0.0962, 0.9804], ["O", 0.8109, 0.0744, 0.8822], ["O", 0.866, 0.7789, 0.5809], ["Dy", 0.1275, 0.6007, 0.7559], ["O", 0.6789, 0.5488, 0.753], ["O", 0.6494, 0.0947, 0.4436], ["O", 0.9268, 0.2277, 0.6208], ["O", 0.5122, 0.5058, 0.9173], ["O", 0.0488, 0.7336, 0.9615], ["O", 0.2953, 0.5186, 0.5406], ["Dy", 0.8592, 0.9245, 0.72], ["O", 0.2877, 0.7048, 0.5966], ["O", 0.7602, 0.4722, 0.9486], ["Dy", 0.0944, 0.0032, 0.7758], ["Ti", 0.3422, 0.0753, 0.7166], ["O", 0.6601, 0.4834, 0.8459], ["Ti", 0.2604, 0.8165, 0.5595], ["O", 0.6679, 0.9252, 0.6912], ["O", 0.9927, 0.5752, 0.5517], ["Ti", 0.5388, 0.8426, 0.6714], ["Ti", 0.4371, 0.8802, 0.7654], ["O", 0.778, 0.5424, 0.6061], ["O", 0.9702, 0.5748, 0.7923], ["Ti", 0.3194, 0.5493, 0.6061], ["Dy", 0.9296, 0.775, 0.8156], ["O", 0.0584, 0.7154, 0.8685], ["Ti", 0.5339, 0.3141, 0.6617], ["O", 0.9991, 0.0238, 0.5932]]}, "definitions": "The barrier for holes is the channel's valence edge less the insulator's, and that for electrons is the insulator's conduction edge less the channel's. By our own rule, the glass's valence edge passes over one filled level for every 20 anions, which in oxides usually puts it 0.2 to 0.7 eV under the highest, and with nitrogen can put it further. Its conduction edge passes over up to as many empty levels that are spread over fewer than ten atoms.", "notes_on_the_results": {"caveats": ["The channel has next to no gap in this calculation, and any that the real one has would lower the barrier for electrons."]}, "run_times": ["r²SCAN and HSE06 on the channel's crystal in our DFT code (8 atoms): 55 s on 16 vCPUs (Intel Xeon).", "melt, quench and vibrations of the glass with PET-MAD, 6 runs (99 atoms): 981 to 2,025 s each on 4 vCPUs (AMD EPYC, Intel Xeon).", "r²SCAN relaxation of the glass in our DFT code, 6 runs (99 atoms): 337 to 877 s each on 16 vCPUs (Intel Xeon).", "levels of the glass in our DFT code, once with HSE06 and twice with dielectric-dependent PBE0, 6 runs (99 atoms): 221 to 530 s each on 16 vCPUs (AMD EPYC, Intel Xeon).", "melt and quench of the insulator on the channel with PET-MAD, 10 runs (236 atoms): 574 to 1,165 s each on 16 vCPUs (AMD EPYC, Intel Xeon).", "r²SCAN relaxation of the stack in our DFT code, 10 runs (236 atoms): 508 to 1,145 s each on 16 vCPUs (Intel Xeon)."]}